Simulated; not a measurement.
{"material": "amorphous SiO₂/largely crystalline HfO₂ with an oxide layer of 50% C and 50% Sr", "family": "dipole layers between amorphous silica and largely crystalline hafnia", "design": {"dopant": "C", "codopant": "Sr", "share": 50}, "added_cations_1e14_per_cm2": {"C": 3.63, "Sr": 3.63}, "method": "Learned potentials made this structure. NEP89 quenched the two films, and PET-MAD relaxed them, and then, with every mass set to 25 u, melted the middle of the stack at 5000 K, held it at 3200 K for 4.5 ps, cooled it to 1400 K in 9 ps and then to 100 K, and relaxed it. r²SCAN at 500 eV (PAW, Γ point, dipole correction) then relaxed it for up to 12 steps, towards 0.12 eV/Å. Atoms tagged 0 stayed where the potentials put them, and those tagged 2 moved as one body. The undoped stacks' and crystalline oxides' values were calculated beforehand in the DFT code, with the same PAW files. A threshold shift is the vacuum step of a blank, which is the same stack with a layer of HfO₂, less this stack's. In trials with C alone, no chain of bonds joined the silica to the hafnia in 12 of 16 cells. The shift of such a cell is that of two separate faces with the oxide between them, and not of a bonded gate stack. About half of the carbon was free CO₂.", "check_against_measurements": "This method missed its check: for six elements, differences between mean shifts were 0.32 V off, where 0.25 was allowed and predicting no change gives 0.44. That supports a large change's direction, and not its size. The other quantities are unchecked. No measured shift was compared for C. Measured with Sr alone, in other stacks: the most negative of five caps of unknown dose (Kirsch et al., Applied Physics Letters, 2008), whose shifts were 0.25 to 0.6 V in size (Sivasubramani et al., VLSI Symposium 2007).", "limits": "There is no silicon channel, gate metal or fixed charge, and the layer was put at the interface by hand. The potentials have no explicit long-range electrostatics. PET-MAD's energies favour large dipoles more than r²SCAN's do, so it probably exaggerates differences between layers. The slab's free faces can set its gap. The melt's height is fixed by an assumed volume for each oxide, which the added thickness mostly repeats.", "note": "This is one small glass. Its step scatters from glass to glass by 0.6 to 1.2 V, depending on the layer, so only the mean of many is a prediction. A state's shares are as the DFT code divides it among the atoms, and another division would give other shares.", "zero_of_the_shifts": "The blank only adds HfO₂ to HfO₂, which should shift nothing, yet its vacuum step lies 0.26 ± 0.05 V from that of the stack with no layer, for an unknown cause. So the zero of these shifts is unsure by about that much, and those from the blank were mostly more negative than the measured ones.", "threshold_shift_of_all_cells_V": {"mean": -0.908, "standard_error": 0.102, "cells": 125, "mean_from_the_stack_with_no_layer": -0.639}, "r2SCAN": {"vacuum_step_hafnia_less_silica_eV": -0.505, "slab_gap_eV": 3.814, "highest_filled_state_shares": {"O": 0.96, "Si": 0.0, "Hf": 0.01, "C": 0.02, "Sr": 0.01}, "lowest_empty_state_shares": {"O": 0.43, "Si": 0.0, "Hf": 0.55, "C": 0.01, "Sr": 0.01}, "threshold_shift_V": -0.761, "largest_force_left_eV_per_angstrom": 0.069, "dopants": {"C": {"effective_coordination_number": 2.94, "oxygen_bond_angstrom": 1.281, "share_of_its_oxygens_on_Si": 0.08, "share_of_its_oxygens_on_Hf": 0.58}, "Sr": {"effective_coordination_number": 5.46, "oxygen_bond_angstrom": 2.531, "share_of_its_oxygens_on_Si": 0.25, "share_of_its_oxygens_on_Hf": 0.6}}, "Si_O_Si_bridges": 46, "oxygens_on_one_Si": 4, "O_O_bonds": 0}, "structure_from_the_learned_potentials": {"cell_angstrom": [10.5, 10.5, 30.0], "elements": "O O Si O O O O O O Si Si O Si Si Si O O O Si O O O Si O O O Si Si O O Si O O O Si O Si O O Si O O O O O Si O Si O Si Si O O Si Si Si O O O O O Si O O O O Si Si O O O O Hf O O Hf Hf O O Hf O O O Hf O O O O O O O O O Hf O O O Hf Hf O O Hf O Hf O O Hf O Hf O Hf O O O Hf O Hf Hf O O O O O Hf Hf O Hf Hf Hf Hf O O O O O O Hf O O O O Hf O O C O O C Sr C O O O Sr O O Sr C O O O O Sr O", "tags": "01111011100000101111101111100001011011100010001001100011011011101101010121122121111122211211222211222111122221212111122222112112111111221122222211111111111111111111", "positions_angstrom": [[4.499, 5.243, 8.286], [1.821, 2.306, 9.978], [5.466, 4.578, 12.223], [8.343, 10.314, 14.524], [0.979, 9.981, 13.835], [5.368, 9.921, 8.116], [6.35, 5.746, 12.988], [9.444, 0.302, 9.884], [7.47, 7.003, 11.018], [0.792, 3.009, 8.937], [7.914, 2.068, 6.663], [8.447, 5.785, 8.796], [2.76, 0.124, 5.922], [0.438, 2.083, 6.152], [8.774, 6.596, 10.164], [2.792, 8.955, 5.509], [1.468, 5.617, 12.423], [9.419, 8.062, 9.823], [10.384, 5.94, 12.573], [5.252, 8.035, 11.717], [9.701, 5.641, 11.114], [0.823, 3.657, 5.768], [3.802, 8.258, 11.044], [6.004, 1.182, 10.138], [8.646, 9.605, 11.95], [8.088, 2.108, 11.418], [1.675, 1.882, 11.527], [3.788, 9.513, 8.31], [1.086, 4.467, 8.218], [6.609, 2.054, 5.658], [2.963, 7.455, 6.34], [3.561, 6.895, 10.218], [4.731, 3.863, 6.032], [5.863, 2.994, 12.263], [4.121, 5.439, 9.834], [4.02, 1.155, 5.504], [2.597, 4.548, 12.082], [0.684, 9.362, 11.201], [10.063, 7.354, 13.118], [8.201, 5.135, 7.339], [9.337, 1.757, 5.909], [6.716, 5.608, 6.77], [0.062, 1.676, 11.846], [8.079, 3.522, 7.367], [2.84, 0.066, 7.542], [6.01, 0.874, 8.532], [5.47, 5.035, 10.659], [5.057, 2.26, 6.19], [9.622, 5.495, 6.569], [9.434, 1.736, 10.64], [6.547, 1.653, 11.607], [3.342, 8.028, 7.817], [1.396, 0.926, 5.462], [5.08, 5.308, 6.757], [1.685, 9.702, 12.439], [6.528, 7.242, 12.29], [7.493, 1.018, 7.853], [2.472, 0.58, 11.96], [3.992, 4.794, 12.859], [1.676, 6.366, 6.356], [2.953, 4.506, 10.483], [7.619, 9.789, 13.171], [9.848, 2.975, 9.688], [4.261, 6.503, 5.959], [3.65, 9.448, 9.938], [8.998, 5.984, 15.391], [0.707, 5.04, 6.706], [9.67, 9.395, 10.716], [0.707, 1.94, 7.734], [2.069, 3.084, 12.526], [5.08, 1.998, 7.803], [6.512, 0.403, 12.657], [9.092, 4.702, 22.999], [4.295, 6.543, 15.954], [8.664, 1.63, 16.803], [3.84, 2.115, 24.104], [7.34, 2.116, 24.106], [6.892, 4.065, 16.793], [5.589, 6.064, 24.479], [4.589, 0.661, 17.662], [7.31, 7.206, 18.649], [1.281, 6.167, 18.494], [1.931, 4.827, 20.849], [1.975, 8.079, 18.225], [0.336, 8.838, 22.723], [9.093, 3.26, 24.528], [3.84, 8.838, 22.72], [1.148, 1.441, 16.432], [1.12, 9.841, 17.208], [3.844, 6.116, 22.521], [6.007, 1.773, 18.978], [5.286, 7.188, 20.37], [7.334, 8.837, 22.721], [9.085, 9.95, 23.006], [7.338, 6.118, 22.521], [9.086, 0.816, 24.479], [7.457, 4.411, 19.127], [0.438, 6.414, 20.334], [5.588, 9.954, 23.009], [7.345, 3.588, 22.713], [2.089, 3.257, 24.522], [8.767, 8.6, 19.106], [8.777, 9.91, 20.798], [7.21, 6.035, 20.267], [4.33, 2.555, 17.151], [0.34, 6.118, 22.519], [5.593, 4.704, 22.998], [5.589, 0.819, 24.485], [0.337, 7.361, 24.109], [8.842, 8.712, 16.966], [3.839, 7.362, 24.109], [5.545, 4.717, 20.874], [9.084, 8.506, 24.533], [8.762, 2.151, 19.799], [10.41, 3.011, 20.39], [2.6, 7.444, 20.269], [5.608, 3.63, 18.27], [0.338, 2.115, 24.103], [2.088, 6.062, 24.475], [3.842, 3.586, 22.711], [2.088, 0.815, 24.476], [0.336, 0.867, 22.52], [9.678, 3.897, 15.768], [7.339, 0.756, 20.317], [7.335, 7.362, 24.11], [0.288, 8.346, 19.284], [3.801, 5.67, 20.379], [2.088, 9.949, 23.004], [7.809, 10.378, 16.588], [4.196, 8.836, 20.368], [5.876, 10.358, 16.426], [9.503, 4.729, 20.885], [1.449, 1.662, 20.215], [4.098, 4.931, 18.571], [3.846, 0.867, 22.522], [2.088, 8.505, 24.532], [8.646, 3.367, 17.701], [2.328, 7.573, 16.278], [7.336, 0.868, 22.522], [0.34, 3.587, 22.709], [5.585, 8.509, 24.538], [2.092, 4.701, 22.998], [9.089, 6.064, 24.477], [5.591, 3.262, 24.524], [9.498, 4.914, 14.992], [8.995, 7.085, 20.499], [2.346, 10.17, 20.745], [2.393, 0.818, 20.123], [6.696, 6.593, 16.294], [1.753, 0.356, 16.691], [5.665, 10.069, 20.881], [3.375, 1.084, 19.384], [9.882, 4.716, 13.725], [10.236, 1.602, 14.443], [7.042, 8.269, 13.467], [3.816, 9.112, 18.469], [0.058, 8.2, 15.206], [3.043, 6.476, 15.894], [10.487, 3.654, 18.536], [3.005, 0.239, 16.446], [2.362, 5.477, 15.538], [7.522, 10.173, 18.63], [2.129, 3.881, 17.316], [2.819, 8.535, 12.3]]}, "structure_after_r2SCAN": {"cell_angstrom": [10.5, 10.5, 30.0], "elements": "O O Si O O O O O O Si Si O Si Si Si O O O Si O O O Si O O O Si Si O O Si O O O Si O Si O O Si O O O O O Si O Si O Si Si O O Si Si Si O O O O O Si O O O O Si Si O O O O Hf O O Hf Hf O O Hf O O O Hf O O O O O O O O O Hf O O O Hf Hf O O Hf O Hf O O Hf O Hf O Hf O O O Hf O Hf Hf O O O O O Hf Hf O Hf Hf Hf Hf O O O O O O Hf O O O O Hf O O C O O C Sr C O O O Sr O O Sr C O O O O Sr O", "tags": "01111011100000101111101111100001011011100010001001100011011011101101010121122121111122211211222211222111122221212111122222112112111111221122222211111111111111111111", "positions_angstrom": [[4.499, 5.243, 8.286], [1.85, 2.329, 9.952], [5.545, 4.561, 12.204], [8.487, 10.316, 14.329], [1.046, 10.011, 13.749], [5.368, 9.921, 8.116], [6.433, 5.733, 12.957], [9.53, 0.305, 9.796], [7.572, 6.992, 10.998], [0.792, 3.009, 8.937], [7.914, 2.068, 6.663], [8.447, 5.785, 8.796], [2.76, 0.124, 5.922], [0.438, 2.083, 6.152], [8.858, 6.606, 10.117], [2.792, 8.955, 5.509], [1.582, 5.658, 12.353], [9.501, 8.057, 9.726], [10.493, 5.964, 12.449], [5.321, 7.999, 11.663], [9.831, 5.638, 10.992], [0.823, 3.657, 5.768], [3.855, 8.236, 11.029], [5.999, 1.186, 10.127], [8.648, 9.573, 11.786], [8.13, 2.039, 11.387], [1.722, 1.893, 11.498], [3.788, 9.513, 8.31], [1.086, 4.467, 8.218], [6.609, 2.054, 5.658], [2.963, 7.455, 6.34], [3.587, 6.87, 10.219], [4.731, 3.863, 6.032], [5.938, 2.98, 12.242], [4.17, 5.422, 9.839], [4.02, 1.155, 5.504], [2.675, 4.538, 12.077], [0.755, 9.38, 11.123], [10.137, 7.384, 12.952], [8.201, 5.135, 7.339], [9.337, 1.757, 5.909], [6.716, 5.608, 6.77], [0.114, 1.654, 11.797], [8.079, 3.522, 7.367], [2.84, 0.066, 7.542], [6.01, 0.874, 8.532], [5.535, 5.038, 10.645], [5.057, 2.26, 6.19], [9.622, 5.495, 6.569], [9.478, 1.709, 10.603], [6.581, 1.626, 11.585], [3.342, 8.028, 7.817], [1.396, 0.926, 5.462], [5.08, 5.308, 6.757], [1.757, 9.72, 12.365], [6.602, 7.22, 12.241], [7.493, 1.018, 7.853], [2.546, 0.597, 11.886], [4.075, 4.762, 12.845], [1.676, 6.366, 6.356], [3.038, 4.457, 10.483], [7.683, 9.765, 13.051], [9.853, 2.98, 9.68], [4.261, 6.503, 5.959], [3.677, 9.43, 9.934], [9.199, 5.974, 15.273], [0.707, 5.04, 6.706], [9.746, 9.391, 10.618], [0.707, 1.94, 7.734], [2.093, 3.09, 12.513], [5.08, 1.998, 7.803], [6.534, 0.355, 12.597], [9.219, 4.685, 22.66], [4.446, 6.544, 15.567], [8.806, 1.6, 16.545], [3.968, 2.098, 23.766], [7.468, 2.099, 23.768], [7.062, 4.032, 16.464], [5.716, 6.048, 24.141], [4.721, 0.635, 17.329], [7.436, 7.165, 18.328], [1.42, 6.144, 18.162], [2.056, 4.788, 20.512], [2.121, 8.061, 17.939], [0.464, 8.822, 22.384], [9.22, 3.243, 24.19], [3.967, 8.821, 22.382], [1.311, 1.454, 16.239], [1.257, 9.837, 16.96], [3.971, 6.099, 22.182], [6.184, 1.769, 18.604], [5.422, 7.149, 20.043], [7.462, 8.82, 22.383], [9.212, 9.934, 22.668], [7.465, 6.101, 22.182], [9.213, 0.799, 24.14], [7.567, 4.373, 18.823], [0.546, 6.372, 20.002], [5.715, 9.938, 22.671], [7.472, 3.571, 22.374], [2.216, 3.241, 24.184], [8.889, 8.568, 18.819], [8.909, 9.911, 20.469], [7.324, 6.004, 19.943], [4.446, 2.531, 16.811], [0.468, 6.102, 22.181], [5.72, 4.687, 22.659], [5.716, 0.802, 24.147], [0.464, 7.344, 23.771], [8.967, 8.71, 16.701], [3.966, 7.345, 23.77], [5.656, 4.684, 20.549], [9.211, 8.489, 24.195], [8.921, 2.128, 19.488], [10.584, 2.973, 20.107], [2.748, 7.416, 19.935], [5.736, 3.616, 17.889], [0.466, 2.098, 23.764], [2.215, 6.046, 24.137], [3.97, 3.57, 22.372], [2.216, 0.799, 24.138], [0.463, 0.85, 22.181], [9.863, 3.876, 15.58], [7.46, 0.748, 19.998], [7.462, 7.345, 23.772], [0.409, 8.291, 18.977], [3.93, 5.632, 20.038], [2.215, 9.933, 22.666], [7.914, 10.364, 16.358], [4.343, 8.804, 20.055], [5.997, 10.351, 16.08], [9.635, 4.696, 20.551], [1.633, 1.652, 19.905], [4.242, 4.938, 18.215], [3.973, 0.85, 22.183], [2.215, 8.488, 24.193], [8.79, 3.324, 17.485], [2.51, 7.581, 15.994], [7.463, 0.851, 22.184], [0.468, 3.571, 22.37], [5.713, 8.492, 24.2], [2.219, 4.685, 22.659], [9.216, 6.048, 24.139], [5.718, 3.245, 24.185], [9.66, 4.905, 14.834], [9.104, 7.056, 20.196], [2.492, 10.141, 20.397], [2.569, 0.803, 19.803], [6.844, 6.608, 15.978], [1.896, 0.345, 16.438], [5.793, 10.059, 20.551], [3.563, 1.076, 19.083], [9.976, 4.727, 13.551], [10.287, 1.606, 14.354], [7.119, 8.252, 13.412], [3.97, 9.098, 18.163], [0.19, 8.177, 15.052], [3.193, 6.489, 15.567], [10.643, 3.636, 18.266], [3.132, 0.197, 16.141], [2.482, 5.5, 15.23], [7.579, 10.107, 18.354], [2.25, 3.88, 16.999], [2.881, 8.541, 12.279]]}, "run_times": ["melt and quench of 2 cells with the learned potential PET-MAD, 64 runs (164 atoms): 3,120 to 6,365 s each on 4 vCPUs (AMD EPYC, Intel Xeon).", "r²SCAN relaxation, 126 runs (164 atoms): 110 to 1,113 s each on 16 vCPUs (AMD EPYC, Intel Xeon).", "HSE06 single point, 4 runs (164 atoms): 417 to 576 s each on 16 vCPUs (AMD EPYC)."]}